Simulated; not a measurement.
{"formula": "FeBr3", "space_group": "R-3", "property": "altermagnetism and spin splitting", "method": {"name": "r²SCAN+U+rVV10 (U = 2.5 eV on Fe)", "program": "dft", "known_error": "Its classing of a given order agreed with a second analysis for all 137 antiferromagnets in our tests, so it is as sure as the calculated order and structure."}, "notes": ["The remaining notes are on the crystal's structure and ground state.", "In our tests on five chlorides and bromides, the gap in r²SCAN with a U was up to 1.5 eV too narrow.", "r²SCAN+U+rVV10 can choose the wrong magnetic order, or give one to a crystal that really has none."], "structure": {"cell": {"a": 6.43, "c": 18.416}, "sites": [["Fe", "6c", 0, 0, 0.1664], ["Br", "18f", 0.0009, 0.3529, 0.4202]], "relaxed_in": "r²SCAN+U+rVV10 (U = 2.5 eV on Fe)", "starting_structure": "a calculated one from the Materials Project"}, "values": {"is_altermagnet": false, "largest_spin_moment_within_a_sphere_μB": 4.0}, "measured": ["Measured: ordered moment 4.9 μB (single crystal, for Fe, 4.8 K, single-crystal neutron diffraction)."], "ground_state": {"method": "r²SCAN+U+rVV10", "program": "dft", "energy_above_hull_meV_per_atom": 0, "magnetic_order": "antiferromagnetic"}, "notes_on_the_results": {"notes": ["In the calculated order, spins are parallel out to 3.71 Å, and opposed in all of the Fe–Fe pairs at 6.13 Å and in none at 6.43 Å. The real crystal's pattern can be another.", "It isn't an altermagnet, since a translation takes one spin's atoms to the other's, which makes the two spins' bands the same at every k-point. None of the orders that were searched is one."]}}